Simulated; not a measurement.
{"material": "TiSi₂ on 6H-SiC(0001)", "family": "contacts to silicon carbide", "design": {"semiconductor": "6H-SiC", "face": "(0001)", "contact": "TiSi2"}, "name": "TiSi₂ on 6H-SiC(0001)", "semiconductor": "6H-SiC", "semiconductor_face": "(0001)", "contact": "TiSi2", "contact_structure": "C54", "contact_space_group": "Fddd", "spin": "none, so any magnetic order is left out", "terminating_element": null, "segregated_element": null, "method": "Periodic cells of alternating semiconductor and contact, each with two interfaces and its own orientation of the contact, which takes the strain. The learned potential PET-MAD chose each cell's endings and arrangement. Our DFT code then relaxed all but the semiconductor's middle in r²SCAN (PAW, 480 eV). A barrier joins r²SCAN's Fermi level to the bulk's HSE06 band edges through the electrostatic potential in that middle, with spin–orbit coupling in the valence edge. It is the named face's, and the interface energy is the mean of that face's and the opposite one's. The interface energy is against the bulk semiconductor and the strained contact, whose strain energy is the learned potential's, at the chemical potentials given, which are in the middle of any range that is left free, and against the pure element for any added atoms. That with no reservoir has each cell at the potentials that favour it least, of those that the two crystals allow. A relaxation has settled once its forces are under 0.12 eV/Å and the next step promises under 0.03 eV, or once they are under 0.35 eV/Å and two steps have gained under 0.03 eV.", "check_against_measurements": {"summary": "This method failed its comparison with measurements on such contacts. Against 8 published barriers of cleanly laid or reacted contacts on bare 6H-SiC, it was 0.39 eV off (root mean square), and 0.18 eV too high on average. Seven more, on oxygen-covered 3C-SiC, were 0.71 eV too low. Over all 15, the difference between two contacts was 0.51 eV off, which is worse than the 0.41 eV of predicting none, and had the right sign in only 12 of 23 pairs that differ by 0.2 eV or more. Most compounds, and interface energies, are unchecked. The calculated gaps are 0.11 to 0.14 eV under the measured ones in Hara's thesis (Kyoto University). So these values are this method's, and aren't known to be a real contact's.", "properties": {}}, "notes": ["on this polar face the barrier is rough, as the potential's slope in the semiconductor's middle is followed in a straight line to the face", "every interface is clean and at 0 K; the search lets the outer 3 to 4 Å of each crystal mix, which for a reactive metal can take up most or all of the contact, as that may be only 11 Å thick", "the search is short and can miss the lowest arrangement, and the barriers have no image lowering or band bending", "the k-mesh is shifted to leave out the zone's centre, so states at a band's very edge aren't sampled; a negative barrier means that the Fermi level lies in the band, and its size is rough", "VASP supplied the band edges' small steps from the k-mesh to the true extrema, and the spin–orbit shift", "the search could add or remove outer atoms, so the element that meets the contact needn't be the one that usually ends this face"], "electron_barrier_eV": 1.03, "hole_barrier_eV": 1.88, "hse06_band_gap_eV": 2.91, "interface_energy_J_per_m2": 2.2, "interface_energy_with_no_reservoir_J_per_m2": 2.59, "values_are": "means over the cells", "cells_without_a_result": 0, "barrier_standard_error_eV": 0.21, "barrier_standard_error_is": "from these cells' scatter", "chemical_potentials_against_the_elements_eV": {"Si": -0.36, "C": -0.36, "Ti": -0.87}, "cells": [{"contact_face": "(001)", "contact_strains_percent": [-1.1, -1.7], "area_angstrom2": 57.4, "formula": "C64Si102Ti23", "electron_barrier_eV": 1.24, "hole_barrier_eV": 1.67, "interface_energy_J_per_m2": 2.2, "rough_electron_barrier_at_the_opposite_face_eV": 0.94, "k_mesh": [4, 4, 1], "largest_force_eV_per_angstrom": 0.065, "relaxation_settled": true, "thickest_mixed_layer_angstrom": 0.0, "contact_atoms": 62, "contact_atoms_over_3.6_angstrom_from_the_semiconductors": 43, "structure_from_the_learned_potential": {"lattice_angstrom": [[-1.538, 7.993, 0.0], [-6.153, -5.329, 0.0], [-1.332, 2.181, 38.123]], "species": ["Si", "Si", "Ti", "Si", "Si", "Si", "Ti", "Ti", "Si", "Si", "Si", "Ti", "Ti", "Si", "Ti", "Si", "Ti", "C", "C", "C", "C", "C", "C", "C", "Si", "Si", "Si", "Si", "Si", "Si", "Si", "C", "C", "C", "C", "C", "C", "C", "Si", "Si", "Si", "Si", "Si", "Si", "Si", "C", "C", "C", "C", "C", "C", "C", "Si", "Si", "Si", "Si", "Si", "Si", "Si", "C", "C", "C", "C", "C", "C", "C", "Si", "Si", "Si", "Si", "Si", "Si", "Si", "C", "C", "C", "C", "C", "C", "C", "Si", "Si", "Si", "Si", "Si", "Si", "Si", "C", "C", "C", "C", "C", "C", "C", "Si", "Si", "Si", "Si", "Si", "Si", "Si", "C", "C", "C", "C", "C", "C", "C", "Si", "Si", "Si", "Si", "Si", "Si", "Si", "C", "C", "C", "C", "C", "C", "C", "Si", "Si", "Si", "Si", "Si", "Si", "Si", "C", "C", "C", "C", "C", "C", "C", "Si", "Si", "Si", "Si", "Si", "Si", "Si", "C", "Ti", "Si", "Si", "Ti", "Si", "Ti", "Ti", "Si", "Si", "Ti", "Si", "Si", "Si", "Si", "Si", "Ti", "Si", "Ti", "Ti", "Ti", "Ti", "Si", "Si", "Si", "Si", "Si", "Si", "Ti", "Ti", "Ti", "Si", "Si", "Si", "Si", "Si", "Si", "Ti", "Ti", "Ti", "Si", "Si", "Si", "Si", "Si", "Si"], "cartesian_positions_angstrom": [[-4.443, 3.057, -14.5], [-1.319, -0.506, -14.488], [-3.43, -2.318, -14.468], [-2.456, 4.818, -14.444], [-5.477, -4.068, -14.441], [-4.014, 0.32, -14.44], [-6.494, 1.27, -14.424], [-1.911, 2.105, -14.376], [-6.003, -1.32, -14.354], [-2.053, 3.628, -12.352], [-6.779, 2.7, -12.34], [-4.052, 1.768, -12.328], [-5.708, -2.738, -12.296], [-3.607, -1.025, -12.297], [-2.689, 6.147, -12.284], [-1.548, 0.694, -12.215], [-6.135, -0.046, -11.881], [-3.057, 3.49, -10.543], [-6.224, 3.549, -10.539], [-3.022, -1.73, -10.466], [-1.515, 6.172, -10.354], [-4.668, 0.902, -10.341], [-6.113, -1.749, -10.322], [-1.551, 0.902, -10.298], [-4.618, 4.434, -9.96], [-1.542, 4.396, -9.733], [-3.099, 1.752, -9.729], [-6.18, 1.797, -9.727], [-4.572, -0.876, -9.723], [-1.502, -0.882, -9.722], [-6.175, -3.532, -9.72], [-4.618, 4.433, -7.987], [-1.547, 4.424, -7.855], [-3.085, 1.784, -7.853], [-6.167, 1.789, -7.851], [-6.146, -3.554, -7.849], [-1.536, -0.895, -7.847], [-4.598, -0.883, -7.846], [-3.091, 5.314, -7.256], [-4.597, -2.668, -7.254], [-4.623, 2.68, -7.252], [-6.155, -0.002, -7.233], [-1.539, 2.661, -7.217], [-3.073, 0.003, -7.215], [-0.004, -0.001, -7.21], [-4.608, -2.671, -5.358], [-6.155, 0.0, -5.345], [-3.076, 0.004, -5.334], [-4.616, 2.673, -5.356], [-0.004, -0.001, -5.331], [-1.537, 2.662, -5.336], [-3.087, 5.323, -5.359], [-6.15, -3.552, -4.715], [-1.543, 4.442, -4.72], [-4.615, -0.892, -4.72], [-6.151, 1.778, -4.718], [-1.541, -0.892, -4.716], [-3.079, 1.78, -4.715], [-4.616, 4.44, -4.715], [-6.153, -3.553, -2.831], [-1.538, 4.441, -2.831], [-4.615, -0.888, -2.831], [-6.153, 1.776, -2.831], [-1.538, -0.888, -2.831], [-3.077, 1.776, -2.831], [-4.615, 4.441, -2.831], [-1.538, 0.888, -2.204], [-3.077, 3.553, -2.204], [-6.153, -1.776, -2.204], [-1.538, 6.217, -2.204], [-3.077, -1.776, -2.204], [-4.615, 0.888, -2.204], [-6.153, 3.553, -2.204], [-1.538, 0.888, -0.317], [-3.077, 3.553, -0.317], [-6.153, -1.776, -0.317], [-1.538, 6.217, -0.317], [-3.077, -1.776, -0.317], [-4.615, 0.888, -0.317], [-6.153, 3.553, -0.317], [-4.615, -2.664, 0.314], [-6.153, 0.0, 0.314], [-3.077, 0.0, 0.314], [-4.615, 2.664, 0.314], [0.0, 0.0, 0.314], [-1.538, 2.664, 0.314], [-3.077, 5.329, 0.314], [-4.615, -2.664, 2.206], [-6.153, 0.0, 2.206], [-3.077, 0.0, 2.206], [-4.615, 2.664, 2.206], [0.0, 0.0, 2.206], [-1.538, 2.664, 2.206], [-3.077, 5.329, 2.206], [-1.538, 0.888, 2.831], [-3.077, 3.553, 2.831], [-6.153, -1.776, 2.831], [-1.538, 6.217, 2.831], [-3.077, -1.776, 2.831], [-4.615, 0.888, 2.831], [-6.153, 3.553, 2.831], [-1.538, 0.892, 4.72], [-3.081, 3.555, 4.723], [-6.155, -1.773, 4.718], [-1.536, 6.22, 4.72], [-3.078, -1.779, 4.722], [-4.614, 0.885, 4.721], [-6.151, 3.552, 4.723], [-6.15, -3.547, 5.343], [-1.541, 4.444, 5.343], [-4.616, -0.893, 5.35], [-6.148, 1.775, 5.353], [-1.539, -0.887, 5.341], [-3.08, 1.777, 5.345], [-4.618, 4.441, 5.358], [-1.539, -0.884, 7.224], [-3.083, 1.775, 7.233], [-6.147, -3.539, 7.23], [-1.544, 4.446, 7.232], [-4.617, -0.898, 7.244], [-6.145, 1.773, 7.249], [-4.618, 4.441, 7.263], [-6.155, -5.317, 7.841], [-1.544, 2.666, 7.846], [-3.079, -0.004, 7.859], [-6.155, -0.014, 7.869], [-3.077, 5.343, 7.869], [-4.605, 2.664, 7.889], [-4.617, -2.665, 7.897], [-6.143, -5.306, 9.709], [-1.554, 2.663, 9.723], [-3.079, -0.008, 9.744], [-6.163, -0.025, 9.776], [-3.082, 5.36, 9.766], [-4.609, 2.651, 9.82], [-4.615, -2.668, 9.849], [-6.189, 1.757, 10.337], [-1.576, 4.424, 10.384], [-6.191, -3.558, 10.413], [-1.524, -0.826, 10.422], [-3.035, 1.742, 10.425], [-4.602, -0.873, 10.438], [-4.582, 4.444, 10.434], [-6.282, 1.656, 12.15], [-1.505, 1.228, 12.756], [-1.835, 3.868, 12.746], [-3.448, -0.581, 12.858], [-5.422, -2.276, 12.876], [-4.522, 4.769, 12.857], [-4.157, 2.128, 12.914], [-2.361, 6.476, 12.948], [-6.61, 3.186, 13.11], [-6.095, 0.145, 13.156], [-3.209, 4.316, 15.026], [-0.701, 3.313, 15.065], [-2.202, -0.994, 15.073], [-2.702, 1.644, 15.081], [-4.205, -2.736, 15.131], [-5.299, 2.52, 15.151], [-4.738, -0.145, 15.17], [-7.31, 0.804, 15.166], [-0.166, 0.746, 15.208], [-5.545, 3.86, 17.274], [-2.465, 0.307, 17.261], [-0.924, 4.738, 17.252], [-1.48, 7.376, 17.309], [-4.556, -1.505, 17.277], [-3.017, 2.954, 17.228], [-3.455, 5.653, 17.234], [-6.539, -3.2, 17.277], [-4.991, 1.237, 17.288], [-3.231, -1.923, 19.398], [-1.704, 2.532, 19.404], [-6.309, 1.64, 19.416], [-1.155, -0.111, 19.413], [-5.77, -0.979, 19.406], [-4.219, 3.444, 19.399], [-5.326, -3.722, 19.404], [-3.777, 0.716, 19.407], [-2.25, 5.16, 19.391], [-5.55, -2.349, 21.515], [-3.998, 2.077, 21.528], [-2.463, 6.522, 21.546], [-1.455, 1.158, 21.542], [-6.11, 0.282, 21.564], [-4.541, 4.712, 21.554], [-3.463, -0.556, 21.524], [-1.936, 3.906, 21.547], [-6.521, 3.019, 21.55]]}, "structure_relaxed_in_r2scan": {"lattice_angstrom": [[-1.538, 7.993, 0.0], [-6.153, -5.329, 0.0], [-1.306, 2.209, 38.188]], "species": ["Si", "Si", "Ti", "Si", "Si", "Si", "Ti", "Ti", "Si", "Si", "Si", "Ti", "Ti", "Si", "Ti", "Si", "Ti", "C", "C", "C", "C", "C", "C", "C", "Si", "Si", "Si", "Si", "Si", "Si", "Si", "C", "C", "C", "C", "C", "C", "C", "Si", "Si", "Si", "Si", "Si", "Si", "Si", "C", "C", "C", "C", "C", "C", "C", "Si", "Si", "Si", "Si", "Si", "Si", "Si", "C", "C", "C", "C", "C", "C", "C", "Si", "Si", "Si", "Si", "Si", "Si", "Si", "C", "C", "C", "C", "C", "C", "C", "Si", "Si", "Si", "Si", "Si", "Si", "Si", "C", "C", "C", "C", "C", "C", "C", "Si", "Si", "Si", "Si", "Si", "Si", "Si", "C", "C", "C", "C", "C", "C", "C", "Si", "Si", "Si", "Si", "Si", "Si", "Si", "C", "C", "C", "C", "C", "C", "C", "Si", "Si", "Si", "Si", "Si", "Si", "Si", "C", "C", "C", "C", "C", "C", "C", "Si", "Si", "Si", "Si", "Si", "Si", "Si", "C", "Ti", "Si", "Si", "Ti", "Si", "Ti", "Ti", "Si", "Si", "Ti", "Si", "Si", "Si", "Si", "Si", "Ti", "Si", "Ti", "Ti", "Ti", "Ti", "Si", "Si", "Si", "Si", "Si", "Si", "Ti", "Ti", "Ti", "Si", "Si", "Si", "Si", "Si", "Si", "Ti", "Ti", "Ti", "Si", "Si", "Si", "Si", "Si", "Si"], "cartesian_positions_angstrom": [[-4.495, 3.027, -14.509], [-1.33, -0.534, -14.508], [-3.442, -2.339, -14.477], [-2.473, 4.764, -14.449], [-5.451, -4.114, -14.457], [-4.004, 0.297, -14.476], [-6.512, 1.22, -14.43], [-1.913, 2.076, -14.394], [-6.008, -1.342, -14.37], [-2.009, 3.576, -12.352], [-6.803, 2.688, -12.349], [-4.037, 1.715, -12.373], [-5.685, -2.766, -12.317], [-3.593, -1.032, -12.311], [-2.7, 6.11, -12.307], [-1.546, 0.667, -12.249], [-6.156, -0.069, -11.929], [-3.048, 3.503, -10.539], [-6.226, 3.546, -10.531], [-3.025, -1.723, -10.448], [-1.528, 6.183, -10.348], [-4.659, 0.911, -10.348], [-6.108, -1.753, -10.326], [-1.551, 0.911, -10.307], [-4.619, 4.439, -9.955], [-1.544, 4.413, -9.74], [-3.098, 1.761, -9.734], [-6.174, 1.797, -9.735], [-4.571, -0.875, -9.726], [-1.506, -0.873, -9.718], [-6.173, -3.53, -9.72], [-4.616, 4.436, -7.976], [-1.545, 4.429, -7.858], [-3.082, 1.789, -7.856], [-6.165, 1.793, -7.854], [-6.145, -3.552, -7.848], [-1.534, -0.885, -7.843], [-4.598, -0.877, -7.846], [-3.089, 5.32, -7.258], [-4.597, -2.664, -7.255], [-4.621, 2.682, -7.252], [-6.153, 0.004, -7.238], [-1.537, 2.664, -7.222], [-3.073, 0.009, -7.219], [-0.001, 0.002, -7.212], [-4.606, -2.667, -5.355], [-6.155, 0.002, -5.345], [-3.075, 0.007, -5.334], [-4.616, 2.674, -5.353], [-0.001, 0.002, -5.33], [-1.536, 2.664, -5.337], [-3.085, 5.325, -5.356], [-6.148, -3.551, -4.715], [-1.542, 4.443, -4.72], [-4.614, -0.889, -4.72], [-6.151, 1.779, -4.718], [-1.54, -0.89, -4.716], [-3.078, 1.782, -4.715], [-4.615, 4.442, -4.715], [-6.153, -3.553, -2.831], [-1.538, 4.441, -2.831], [-4.615, -0.888, -2.831], [-6.153, 1.776, -2.831], [-1.538, -0.888, -2.831], [-3.077, 1.776, -2.831], [-4.615, 4.441, -2.831], [-1.538, 0.888, -2.204], [-3.077, 3.553, -2.204], [-6.153, -1.776, -2.204], [-1.538, 6.217, -2.204], [-3.077, -1.776, -2.204], [-4.615, 0.888, -2.204], [-6.153, 3.553, -2.204], [-1.538, 0.888, -0.317], [-3.077, 3.553, -0.317], [-6.153, -1.776, -0.317], [-1.538, 6.217, -0.317], [-3.077, -1.776, -0.317], [-4.615, 0.888, -0.317], [-6.153, 3.553, -0.317], [-4.615, -2.664, 0.314], [-6.153, 0.0, 0.314], [-3.077, 0.0, 0.314], [-4.615, 2.664, 0.314], [0.0, 0.0, 0.314], [-1.538, 2.664, 0.314], [-3.077, 5.329, 0.314], [-4.615, -2.664, 2.206], [-6.153, 0.0, 2.206], [-3.077, 0.0, 2.206], [-4.615, 2.664, 2.206], [0.0, 0.0, 2.206], [-1.538, 2.664, 2.206], [-3.077, 5.329, 2.206], [-1.538, 0.888, 2.831], [-3.077, 3.553, 2.831], [-6.153, -1.776, 2.831], [-1.538, 6.217, 2.831], [-3.077, -1.776, 2.831], [-4.615, 0.888, 2.831], [-6.153, 3.553, 2.831], [-1.538, 0.895, 4.716], [-3.08, 3.558, 4.719], [-6.155, -1.77, 4.714], [-1.536, 6.224, 4.716], [-3.078, -1.773, 4.72], [-4.614, 0.889, 4.718], [-6.152, 3.556, 4.72], [-6.151, -3.544, 5.341], [-1.541, 4.449, 5.34], [-4.617, -0.888, 5.348], [-6.148, 1.779, 5.349], [-1.538, -0.882, 5.339], [-3.079, 1.781, 5.343], [-4.617, 4.445, 5.354], [-1.536, -0.872, 7.218], [-3.079, 1.782, 7.226], [-6.151, -3.536, 7.223], [-1.545, 4.455, 7.224], [-4.618, -0.89, 7.239], [-6.144, 1.779, 7.241], [-4.617, 4.448, 7.254], [-6.15, -5.308, 7.844], [-1.543, 2.674, 7.843], [-3.078, 0.005, 7.854], [-6.155, -0.006, 7.868], [-3.078, 5.355, 7.86], [-4.603, 2.669, 7.883], [-4.621, -2.659, 7.889], [-6.137, -5.292, 9.711], [-1.547, 2.683, 9.712], [-3.08, 0.006, 9.736], [-6.163, -0.016, 9.772], [-3.083, 5.378, 9.757], [-4.607, 2.666, 9.805], [-4.615, -2.658, 9.833], [-6.182, 1.768, 10.343], [-1.585, 4.442, 10.371], [-6.194, -3.538, 10.439], [-1.515, -0.806, 10.414], [-3.037, 1.762, 10.429], [-4.602, -0.868, 10.431], [-4.581, 4.457, 10.43], [-6.292, 1.633, 12.163], [-1.574, 1.143, 12.736], [-1.825, 3.845, 12.729], [-3.528, -0.652, 12.84], [-5.485, -2.342, 12.991], [-4.566, 4.769, 12.841], [-4.152, 2.085, 12.974], [-2.318, 6.466, 12.97], [-6.606, 3.171, 13.114], [-6.076, 0.102, 13.146], [-3.218, 4.295, 15.017], [-0.709, 3.324, 15.127], [-2.2, -1.007, 15.059], [-2.685, 1.642, 15.088], [-4.182, -2.79, 15.149], [-5.313, 2.5, 15.18], [-4.734, -0.169, 15.178], [-7.268, 0.773, 15.179], [-0.172, 0.727, 15.214], [-5.534, 3.841, 17.314], [-2.458, 0.285, 17.28], [-0.915, 4.73, 17.298], [-1.455, 7.364, 17.324], [-4.542, -1.526, 17.292], [-3.002, 2.939, 17.256], [-3.453, 5.636, 17.252], [-6.543, -3.225, 17.302], [-4.995, 1.197, 17.31], [-3.226, -1.945, 19.423], [-1.694, 2.515, 19.435], [-6.302, 1.622, 19.441], [-1.152, -0.137, 19.437], [-5.765, -1.003, 19.428], [-4.216, 3.423, 19.425], [-5.31, -3.735, 19.432], [-3.754, 0.705, 19.422], [-2.238, 5.149, 19.42], [-5.535, -2.366, 21.546], [-3.979, 2.059, 21.561], [-2.466, 6.499, 21.604], [-1.442, 1.152, 21.595], [-6.1, 0.26, 21.598], [-4.55, 4.692, 21.601], [-3.452, -0.574, 21.55], [-1.925, 3.875, 21.603], [-6.526, 2.987, 21.592]]}}, {"contact_face": "(010)", "contact_strains_percent": [-1.7, -4.5], "area_angstrom2": 57.4, "formula": "C63Si97Ti21", "electron_barrier_eV": 0.82, "hole_barrier_eV": 2.09, "interface_energy_J_per_m2": 2.2, "rough_electron_barrier_at_the_opposite_face_eV": 0.87, "k_mesh": [4, 4, 1], "largest_force_eV_per_angstrom": 0.073, "relaxation_settled": true, "thickest_mixed_layer_angstrom": 0.0, "contact_atoms": 55, "contact_atoms_over_3.6_angstrom_from_the_semiconductors": 37, "structure_from_the_learned_potential": {"lattice_angstrom": [[-1.538, 7.993, 0.0], [-6.153, -5.329, 0.0], [2.461, 4.698, 35.945]], "species": ["Ti", "Ti", "Ti", "Si", "Si", "Si", "Si", "Ti", "Ti", "Si", "Ti", "Si", "Si", "Si", "Ti", "C", "C", "C", "C", "C", "C", "C", "Si", "Si", "Si", "Si", "Si", "Si", "Si", "C", "C", "C", "C", "C", "C", "C", "Si", "Si", "Si", "Si", "Si", "Si", "Si", "C", "C", "C", "C", "C", "C", "C", "Si", "Si", "Si", "Si", "Si", "Si", "Si", "C", "C", "C", "C", "C", "C", "C", "Si", "Si", "Si", "Si", "Si", "Si", "Si", "C", "C", "C", "C", "C", "C", "C", "Si", "Si", "Si", "Si", "Si", "Si", "Si", "C", "C", "C", "C", "C", "C", "C", "Si", "Si", "Si", "Si", "Si", "Si", "Si", "C", "C", "C", "C", "C", "C", "C", "Si", "Si", "Si", "Si", "Si", "Si", "Si", "C", "C", "C", "C", "C", "C", "C", "Si", "Si", "Si", "Si", "Si", "Si", "Si", "C", "C", "C", "C", "C", "C", "C", "Si", "Si", "Si", "Si", "Si", "Si", "Si", "Ti", "Ti", "Si", "Si", "Si", "Si", "Ti", "Ti", "Ti", "Si", "Si", "Si", "Si", "Ti", "Ti", "Ti", "Si", "Si", "Si", "Si", "Si", "Si", "Ti", "Ti", "Ti", "Si", "Si", "Si", "Si", "Si", "Si", "Ti", "Ti", "Ti", "Si", "Si", "Si", "Si", "Si", "Si"], "cartesian_positions_angstrom": [[-6.38, -1.602, -14.713], [-1.814, -0.761, -14.547], [-4.837, 2.85, -14.488], [-4.919, -3.377, -13.94], [-3.287, 1.122, -13.868], [-1.932, 5.21, -13.795], [-4.181, -1.19, -13.512], [-0.982, 1.294, -12.716], [-5.635, 0.643, -12.566], [-2.697, 3.153, -12.512], [-4.192, 5.115, -12.449], [-6.227, 3.123, -12.22], [-1.971, 6.834, -12.203], [-6.345, -1.79, -12.176], [-3.013, -0.128, -11.666], [-3.11, 3.604, -10.517], [-4.596, 0.838, -10.46], [-1.559, 0.887, -10.407], [-1.507, 6.25, -10.396], [-3.052, -1.786, -10.363], [-6.139, 3.542, -10.352], [-6.178, -1.794, -10.308], [-3.098, 1.828, -9.808], [-1.575, 4.464, -9.802], [-6.181, -3.593, -9.768], [-6.096, 1.754, -9.759], [-4.619, 4.448, -9.753], [-4.637, -0.922, -9.723], [-1.496, -0.897, -9.682], [-3.086, 1.79, -7.902], [-1.554, 4.447, -7.898], [-6.155, -3.562, -7.876], [-6.142, 1.766, -7.872], [-4.611, 4.438, -7.868], [-4.614, -0.893, -7.853], [-1.534, -0.884, -7.829], [-1.542, 2.666, -7.253], [-3.081, 0.012, -7.236], [-6.161, -0.006, -7.237], [-4.614, 2.662, -7.234], [-4.618, -2.673, -7.232], [-7.679, 2.664, -7.224], [-3.079, 5.325, -7.223], [-4.616, -2.666, -5.345], [-6.159, -0.003, -5.348], [-3.079, 0.006, -5.348], [-4.615, 2.663, -5.346], [0.004, -0.001, -5.34], [-1.54, 2.665, -5.357], [-3.079, 5.327, -5.34], [-6.155, -3.552, -4.717], [-1.54, 4.438, -4.716], [-4.616, -0.888, -4.719], [-6.152, 1.774, -4.715], [-1.538, -0.887, -4.717], [-3.076, 1.779, -4.717], [-4.617, 4.439, -4.714], [-6.153, -3.553, -2.831], [-1.538, 4.441, -2.831], [-4.615, -0.888, -2.831], [-6.153, 1.776, -2.831], [-1.538, -0.888, -2.831], [-3.077, 1.776, -2.831], [-4.615, 4.441, -2.831], [-1.538, 0.888, -2.204], [-3.077, 3.553, -2.204], [-6.153, -1.776, -2.204], [-1.538, 6.217, -2.204], [-3.077, -1.776, -2.204], [-4.615, 0.888, -2.204], [-6.153, 3.553, -2.204], [-1.538, 0.888, -0.317], [-3.077, 3.553, -0.317], [-6.153, -1.776, -0.317], [-1.538, 6.217, -0.317], [-3.077, -1.776, -0.317], [-4.615, 0.888, -0.317], [-6.153, 3.553, -0.317], [-4.615, -2.664, 0.314], [-6.153, 0.0, 0.314], [-3.077, 0.0, 0.314], [-4.615, 2.664, 0.314], [0.0, 0.0, 0.314], [-1.538, 2.664, 0.314], [-3.077, 5.329, 0.314], [-4.615, -2.664, 2.206], [-6.153, 0.0, 2.206], [-3.077, 0.0, 2.206], [-4.615, 2.664, 2.206], [0.0, 0.0, 2.206], [-1.538, 2.664, 2.206], [-3.077, 5.329, 2.206], [-1.538, 0.888, 2.831], [-3.077, 3.553, 2.831], [-6.153, -1.776, 2.831], [-1.538, 6.217, 2.831], [-3.077, -1.776, 2.831], [-4.615, 0.888, 2.831], [-6.153, 3.553, 2.831], [-1.539, 0.89, 4.727], [-3.076, 3.547, 4.723], [-6.151, -1.774, 4.726], [-1.542, 6.216, 4.728], [-3.075, -1.775, 4.719], [-4.612, 0.891, 4.725], [-6.155, 3.555, 4.72], [-6.155, -3.551, 5.347], [-1.541, 4.435, 5.345], [-4.609, -0.884, 5.344], [-6.154, 1.778, 5.336], [-1.544, -0.884, 5.351], [-3.074, 1.774, 5.36], [-4.613, 4.441, 5.334], [-4.609, 4.444, 7.217], [-6.152, 1.78, 7.223], [-4.61, -0.884, 7.238], [-1.542, 4.432, 7.242], [-1.553, -0.879, 7.251], [-6.151, -3.555, 7.248], [-3.072, 1.776, 7.276], [-6.155, 0.002, 7.836], [-4.6, -2.664, 7.842], [-3.08, 5.337, 7.857], [-4.624, 2.68, 7.851], [-1.538, 7.98, 7.857], [-1.525, 2.662, 7.892], [-3.09, -0.002, 7.917], [-6.169, -0.002, 9.712], [-4.581, -2.668, 9.728], [-3.081, 5.358, 9.746], [-7.677, 2.627, 9.75], [-4.64, 2.707, 9.752], [-1.505, 2.658, 9.836], [-3.121, 0.006, 9.849], [-6.042, -3.619, 10.347], [-1.548, 4.482, 10.347], [-6.138, 1.749, 10.37], [-3.122, 1.846, 10.373], [-4.588, 4.478, 10.413], [-4.713, -0.938, 10.42], [-1.531, -0.874, 10.482], [-1.364, 2.444, 12.219], [-3.349, 0.156, 12.226], [-3.0, -2.389, 12.732], [-5.895, 1.135, 12.709], [-1.787, 4.988, 12.732], [-5.134, -3.789, 12.784], [-4.018, 3.109, 13.015], [-0.849, -0.525, 13.122], [-5.441, -1.326, 13.191], [-2.396, 1.315, 14.16], [-6.269, 2.642, 14.497], [-1.571, 3.59, 14.559], [-3.226, -0.966, 14.592], [-3.18, 5.301, 15.117], [-4.696, 0.883, 15.142], [-6.279, -3.584, 15.181], [-0.867, -0.493, 15.851], [-3.962, 3.11, 15.819], [-5.479, -1.348, 15.875], [-7.021, 0.426, 16.435], [-2.42, 1.312, 16.566], [-3.943, -3.124, 16.452], [-1.635, 3.546, 17.218], [-3.183, -0.917, 17.245], [-6.259, 2.646, 17.197], [-3.176, 5.315, 17.966], [-4.734, 0.866, 17.965], [-6.242, -3.572, 17.973], [-0.873, -0.465, 18.562], [-3.962, 3.095, 18.51], [-5.474, -1.355, 18.555], [-2.422, 1.3, 19.291], [-3.946, -3.127, 19.343], [-7.021, 0.433, 19.298], [-3.183, -0.905, 20.102], [-6.274, 2.641, 20.039], [-1.633, 3.544, 19.973], [-3.18, 5.361, 20.667], [-4.74, 0.846, 20.607], [-6.278, -3.584, 20.629]]}, "structure_relaxed_in_r2scan": {"lattice_angstrom": [[-1.538, 7.993, 0.0], [-6.153, -5.329, 0.0], [2.437, 4.769, 35.96]], "species": ["Ti", "Ti", "Ti", "Si", "Si", "Si", "Si", "Ti", "Ti", "Si", "Ti", "Si", "Si", "Si", "Ti", "C", "C", "C", "C", "C", "C", "C", "Si", "Si", "Si", "Si", "Si", "Si", "Si", "C", "C", "C", "C", "C", "C", "C", "Si", "Si", "Si", "Si", "Si", "Si", "Si", "C", "C", "C", "C", "C", "C", "C", "Si", "Si", "Si", "Si", "Si", "Si", "Si", "C", "C", "C", "C", "C", "C", "C", "Si", "Si", "Si", "Si", "Si", "Si", "Si", "C", "C", "C", "C", "C", "C", "C", "Si", "Si", "Si", "Si", "Si", "Si", "Si", "C", "C", "C", "C", "C", "C", "C", "Si", "Si", "Si", "Si", "Si", "Si", "Si", "C", "C", "C", "C", "C", "C", "C", "Si", "Si", "Si", "Si", "Si", "Si", "Si", "C", "C", "C", "C", "C", "C", "C", "Si", "Si", "Si", "Si", "Si", "Si", "Si", "C", "C", "C", "C", "C", "C", "C", "Si", "Si", "Si", "Si", "Si", "Si", "Si", "Ti", "Ti", "Si", "Si", "Si", "Si", "Ti", "Ti", "Ti", "Si", "Si", "Si", "Si", "Ti", "Ti", "Ti", "Si", "Si", "Si", "Si", "Si", "Si", "Ti", "Ti", "Ti", "Si", "Si", "Si", "Si", "Si", "Si", "Ti", "Ti", "Ti", "Si", "Si", "Si", "Si", "Si", "Si"], "cartesian_positions_angstrom": [[-6.375, -1.658, -14.763], [-1.799, -0.815, -14.492], [-4.837, 2.801, -14.491], [-4.905, -3.407, -13.955], [-3.253, 1.1, -13.938], [-1.886, 5.196, -13.812], [-4.192, -1.226, -13.516], [-0.971, 1.308, -12.707], [-5.596, 0.623, -12.59], [-2.723, 3.147, -12.564], [-4.212, 5.102, -12.428], [-6.24, 3.081, -12.228], [-1.88, 6.856, -12.219], [-6.294, -1.782, -12.193], [-3.026, -0.121, -11.698], [-3.104, 3.598, -10.502], [-4.598, 0.85, -10.458], [-1.561, 0.888, -10.394], [-1.534, 6.252, -10.383], [-3.044, -1.778, -10.361], [-6.13, 3.556, -10.363], [-6.182, -1.778, -10.312], [-3.092, 1.83, -9.808], [-1.578, 4.468, -9.797], [-6.176, -3.58, -9.779], [-6.103, 1.762, -9.774], [-4.608, 4.447, -9.746], [-4.638, -0.91, -9.738], [-1.504, -0.89, -9.679], [-3.087, 1.791, -7.898], [-1.555, 4.45, -7.891], [-6.154, -3.56, -7.876], [-6.145, 1.77, -7.877], [-4.613, 4.441, -7.862], [-4.614, -0.89, -7.858], [-1.536, -0.88, -7.823], [-1.542, 2.668, -7.256], [-3.083, 0.015, -7.238], [-6.161, -0.002, -7.243], [-4.616, 2.665, -7.236], [-4.618, -2.67, -7.237], [-7.68, 2.669, -7.228], [-3.081, 5.328, -7.221], [-4.616, -2.664, -5.344], [-6.158, -0.002, -5.348], [-3.079, 0.008, -5.345], [-4.616, 2.665, -5.344], [0.005, 0.001, -5.339], [-1.54, 2.666, -5.355], [-3.079, 5.329, -5.336], [-6.154, -3.551, -4.719], [-1.54, 4.44, -4.718], [-4.617, -0.886, -4.72], [-6.153, 1.775, -4.717], [-1.539, -0.885, -4.718], [-3.077, 1.781, -4.718], [-4.618, 4.441, -4.716], [-6.153, -3.553, -2.831], [-1.538, 4.441, -2.831], [-4.615, -0.888, -2.831], [-6.153, 1.776, -2.831], [-1.538, -0.888, -2.831], [-3.077, 1.776, -2.831], [-4.615, 4.441, -2.831], [-1.538, 0.888, -2.204], [-3.077, 3.553, -2.204], [-6.153, -1.776, -2.204], [-1.538, 6.217, -2.204], [-3.077, -1.776, -2.204], [-4.615, 0.888, -2.204], [-6.153, 3.553, -2.204], [-1.538, 0.888, -0.317], [-3.077, 3.553, -0.317], [-6.153, -1.776, -0.317], [-1.538, 6.217, -0.317], [-3.077, -1.776, -0.317], [-4.615, 0.888, -0.317], [-6.153, 3.553, -0.317], [-4.615, -2.664, 0.314], [-6.153, 0.0, 0.314], [-3.077, 0.0, 0.314], [-4.615, 2.664, 0.314], [0.0, 0.0, 0.314], [-1.538, 2.664, 0.314], [-3.077, 5.329, 0.314], [-4.615, -2.664, 2.206], [-6.153, 0.0, 2.206], [-3.077, 0.0, 2.206], [-4.615, 2.664, 2.206], [0.0, 0.0, 2.206], [-1.538, 2.664, 2.206], [-3.077, 5.329, 2.206], [-1.538, 0.888, 2.831], [-3.077, 3.553, 2.831], [-6.153, -1.776, 2.831], [-1.538, 6.217, 2.831], [-3.077, -1.776, 2.831], [-4.615, 0.888, 2.831], [-6.153, 3.553, 2.831], [-1.538, 0.888, 4.723], [-3.075, 3.545, 4.719], [-6.149, -1.778, 4.722], [-1.543, 6.214, 4.726], [-3.075, -1.775, 4.717], [-4.61, 0.888, 4.722], [-6.154, 3.552, 4.715], [-6.153, -3.555, 5.347], [-1.538, 4.432, 5.345], [-4.61, -0.887, 5.348], [-6.152, 1.775, 5.336], [-1.544, -0.884, 5.354], [-3.072, 1.771, 5.36], [-4.611, 4.439, 5.331], [-4.605, 4.442, 7.205], [-6.148, 1.772, 7.214], [-4.611, -0.889, 7.24], [-1.54, 4.426, 7.234], [-1.55, -0.88, 7.252], [-6.146, -3.561, 7.242], [-3.068, 1.771, 7.274], [-6.159, -0.003, 7.843], [-4.594, -2.673, 7.845], [-3.076, 5.333, 7.856], [-4.62, 2.678, 7.842], [-1.529, 7.974, 7.86], [-1.516, 2.656, 7.892], [-3.094, -0.008, 7.926], [-6.182, -0.008, 9.715], [-4.572, -2.689, 9.719], [-3.073, 5.356, 9.725], [-7.661, 2.622, 9.75], [-4.63, 2.703, 9.733], [-1.488, 2.651, 9.836], [-3.14, -0.006, 9.866], [-6.019, -3.633, 10.369], [-1.558, 4.484, 10.372], [-6.119, 1.744, 10.384], [-3.118, 1.847, 10.373], [-4.563, 4.477, 10.414], [-4.759, -0.976, 10.457], [-1.52, -0.877, 10.499], [-1.353, 2.448, 12.204], [-3.334, 0.148, 12.211], [-3.012, -2.419, 12.734], [-5.922, 1.106, 12.731], [-1.779, 5.012, 12.735], [-5.116, -3.765, 12.794], [-4.048, 3.091, 12.97], [-0.846, -0.5, 13.121], [-5.405, -1.322, 13.188], [-2.41, 1.33, 14.125], [-6.279, 2.655, 14.523], [-1.577, 3.588, 14.533], [-3.203, -0.943, 14.574], [-3.183, 5.304, 15.074], [-4.702, 0.892, 15.115], [-6.291, -3.573, 15.155], [-0.872, -0.484, 15.844], [-3.966, 3.116, 15.822], [-5.488, -1.337, 15.873], [-7.029, 0.432, 16.467], [-2.416, 1.32, 16.556], [-3.959, -3.114, 16.449], [-1.649, 3.554, 17.202], [-3.187, -0.901, 17.231], [-6.274, 2.657, 17.186], [-3.19, 5.322, 17.908], [-4.745, 0.877, 17.905], [-6.25, -3.552, 17.947], [-0.894, -0.452, 18.616], [-3.974, 3.104, 18.523], [-5.471, -1.34, 18.618], [-2.427, 1.324, 19.303], [-3.956, -3.12, 19.383], [-7.04, 0.438, 19.28], [-3.186, -0.891, 20.082], [-6.282, 2.634, 20.014], [-1.654, 3.564, 19.944], [-3.177, 5.376, 20.675], [-4.746, 0.851, 20.621], [-6.287, -3.559, 20.645]]}}], "notes_on_the_results": {"notes": ["the search could add or remove atoms at the chemical potentials given, as if from a reservoir, and the interface energy includes what that gained; had the two crystals been their only source, with pure elements left over, the same cells would give 2.59 J/m², or less if those elements reacted in turn"]}, "run_times": ["structure search with the learned potential PET-MAD, 3 runs (181 to 257 atoms): 767 to 1,015 s each on 16 vCPUs (AMD EPYC, Intel Xeon).", "r²SCAN relaxation in our DFT code, 2 runs (181 to 189 atoms): 104 to 128 s each on 16 vCPUs (AMD EPYC).", "r²SCAN single point in our DFT code (189 atoms): 468 s on 16 vCPUs (AMD EPYC).", "r²SCAN single point in our DFT code (181 atoms): 128 s on 16 vCPUs (AMD EPYC)."]}